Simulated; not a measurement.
{"film": "amorphous In–Ga oxide (In:Ga = 1:1)", "defect": "one N in place of an O", "series": "N atoms in place of O in amorphous In–Ga oxide (In:Ga = 1:1), from site to site", "method": "Plane-wave PAW DFT in our DFT code, at the one k-point (¼, ¼, ¼) and at the film's own fixed lattice. r²SCAN found the structures, with the middle of a smooth cutoff at 330 eV in the searches and then at 540 eV. HSE06, DD-PBE0 and HISS are single points at those structures, at 510 eV. DD-PBE0 has 1/ε∞ = 0.275 of exact exchange, by the film's calculated ε∞, and HISS is a double range-separated hybrid. An even number of electrons was relaxed without spin, and then tested for a lower magnetic state in r²SCAN, but not in the hybrids. \"HSE06, relaxed\" is no single point, but has each structure converged again in HSE06. At each charge DFT relaxed starting structures about the site. Where a first round of those gave a form of the wanted sort, with an even number of electrons, a learned potential proposed more. The lowest form of that sort was taken, which needn't be the lowest in the cell. Where hops were searched, it then settled, step by step, into any lower minimum that it reaches with its charge kept, either over less than 0.2 eV or, if that minimum is no hop away, by a way no higher than its lowest hop. The film wasn't annealed about it. At −1 it's the ion N³⁻ at the chosen O's site, or within 2.5 Å of it. At 0 that N has one hole, and at +1 it's bonded to a neighbouring O, wherever the two then lie. A lone N with two holes, or one that is bonded to several O, wasn't searched. A single hole counts as trapped if two atoms have at least 0.45 of its spin in r²SCAN, by Hirshfeld's moments. r²SCAN tends to spread a hole, and to distort the film too little about it. It may find none where a hybrid would, and the hybrids' single points may bind one too weakly. That, or a missed form, would make the correlation energy U too low. A formation energy has the Fermi level at the same method's conduction edge, counts N from ½N₂ and O from ½O₂ at rest, and has Kumagai and Oba's correction for a charge's images. A level (q/q′) is the Fermi level at which those charges' lowest forms tie. Unless they say otherwise, levels are counted from the same method's conduction edge in the perfect cell, with its atoms at rest, so a positive one is in the band. The valence edge is that cell's highest filled level, and a level under it means that the holes would rather be in the band. Two charges' forms may lie at different places, and what is calculated from both then includes the energy of that move. The edges are from a 2×2×2 mesh through Γ. Electrons that spread over more than a quarter of the atoms are the band's, and give no value. Atoms' charges and spins, lengths and harmonic wavenumbers are r²SCAN's, the last with all but the defect's own atoms held. A free energy adds the ideal gases, those atoms' modes and an O₂'s spin states, less the chosen O's three modes for each O of the film that those atoms include or replace, and no other change in the film's vibrations or edges. To see whether the glass itself had relaxed, each of r²SCAN's forms was undone and relaxed, which can miss a gain. A form one hop away wasn't, and may include one. It's the end of a hop that was recorded, and others may end lower. In, Ga and Zn count as bonded to O, F or N within 2.65, 2.35 and 2.5 Å, and to Cl within 0.35 more. Two anions are bonded within 2.1 Å, or 2.3 with Cl. A metal's count of O leaves out an added O₂. Its bond to O is broken or made if it passes that length by 0.15 Å on both sides. Coordinates are in Å from the middle of the defect's anions, or from the O that has most of a lone hole, as are a form's distances to the chosen site and to other forms. The film's change leaves out any atom that is added or taken out, with its bonds.", "film's_making": "The film is modelled by 8 cubic, periodic and stoichiometric cells of 180 atoms, with no surface and no hydrogen of their own. A learned potential cooled each from a melt, at 10 K/ps from 1,900 to 700 K, at no pressure. r²SCAN relaxed the cells to zero pressure, though a cube keeps a shear stress of about 1 GPa, and aged them: it put a vacancy (neutral, and +2) or a proton at each O, or a hydride beside each metal atom, relaxed, undid that and relaxed again, and kept any form that was over 0.04 eV lower with no O–O or metal–metal bond. A wider search can still find lower ones. A sputtered or ALD film isn't made so, and its structure may differ.", "known_errors": "At 30 sites of ten such defects in three compositions, r²SCAN's search was repeated with up to twice the starts and other random shakes. Of their 55 forms, 51 kept their energy within 0.05 eV. The other four differed by 0.3 to 0.5 eV (20 to 35% of r²SCAN's mean gap), two each way, so a search can miss a lower form. In cells four times as large, relaxed again in r²SCAN at the lower cutoff and with no new search, 55 formation energies moved by 0.13 eV, and 39 levels by 0.12 (root mean squares; both about 9% of that gap). Those of charged added O, of two holes and of two trapped electrons moved by up to 0.5. At the same structures, 16 r²SCAN levels differed in VASP by 0.04 eV, and 47 formation energies by 0.08 (root mean squares; 3 and 6% of that gap). From each method's conduction edge, 27 two-electron levels of added O, and of N, F or Cl in an O's place, lay on average 0.60 eV higher in r²SCAN than in the RPA with G₀W₀'s edge, and 0.42 higher in HSE06 (20 and 14% of G₀W₀'s gap). DD-PBE0's and HISS's differed from the RPA's by 2 and 4% of it (root mean squares).", "lab_check": "No energy or level of this defect in an amorphous film was compared with a measurement, so those and their trends with composition are unchecked. In crystals, the enthalpies of making Zn₃N₂, GaN and InN from their metals' oxides and N₂, with O₂ given off, were compared with measured ones, at 298 K and with r²SCAN's harmonic modes. HSE06's were 8% too low (0.39 eV for each N; a root mean square), which misses our bar of 0.2 eV, DD-PBE0's 8%, r²SCAN's 6% and HISS's 3%. HSE06's changes between metals were off by 22% of the measured changes, within our bar of 50%. In crystalline ZnO, the (0/−1) level's depth under the conduction edge was compared with a measured optical threshold. HSE06's was 45% too shallow (0.95 eV), which misses our bar of 0.3 eV, r²SCAN's 72%, DD-PBE0's 30% and HISS's 27%, though a threshold can overstate a level's depth. There HSE06 puts most of the neutral form's hole on N, as is observed. The level's change between oxides is unchecked. HSE06's gap of amorphous InGaZnO₄ is 21% under measured ones, and DD-PBE0's and HISS's are 8 to 9% over.", "cell": {"atoms": "In36 Ga36 O108", "side_Å": 13.21, "film's_density_g/cm³": 6.02}, "site": "cell 5, site 125 (InGa2), an O that was chosen at random, apart from its cell's others", "that_O_in_the_perfect_film": {"its_metals_(and_how_many_O_each_has)": "Ga at 1.84 Å (4 O), Ga at 1.85 Å (4 O), In at 2.18 Å (5 O)", "Bader_charge_e": -1.33, "electron's_potential_energy_over_the_mean_at_O_eV": -0.23, "atoms_within_3.5_Å_of_it_xyz": "O 0.00 0.00 0.00; Ga 0.04 -0.74 1.69; Ga -0.76 1.67 0.23; In 0.60 -0.77 -1.95; O -2.42 1.32 -0.58; O -0.69 1.82 2.08; O 2.06 -1.85 -0.95; O -1.70 -0.66 2.36; O 1.41 1.09 -2.42; O 0.14 3.01 -0.55; O 0.56 -2.50 1.68; O 1.41 -0.17 2.76; O -1.25 -0.54 -2.89; In 2.15 2.45 -1.02; O -2.12 -2.70 0.37; Ga -2.32 0.87 -2.44; O 3.23 1.26 0.29"}, "cell's_gap_eV": {"r²SCAN": 1.53, "HSE06": 2.55, "DD-PBE0": 3.49, "HISS": 3.51, "HSE06, relaxed": 2.64}, "calculated_static_permittivity_in_the_correction": 12.9, "charges": [{"charge": "+1", "starting_structures": "33, of which 1 shared their charge with a band, or had no bond to hold it", "it_is": "N bonded to an O", "bonds": ["O–N at 1.570 Å"], "its_anions": [{"atom": "O", "its_metals_(and_how_many_O_each_has)": "Ga at 1.95 Å (4 O), In at 2.17 Å (4 O)", "Bader_charge_e": -0.85}, {"atom": "N", "its_metals_(and_how_many_O_each_has)": "Ga at 1.91 Å (3 O), Ga at 1.93 Å (3 O), In at 2.18 Å (4 O)", "Bader_charge_e": -1.0}], "from_the_chosen_site_Å": 1.11, "film's_change": {"furthest_move": "O by 1.62 Å", "move_over_0.5_Å": "2 O", "bonds_broken": "2 In–O", "bonds_made": "1 In–O and 1 Ga–O"}, "atoms_within_3.5_Å_xyz": "O -0.49 -0.31 -0.53; N 0.49 0.31 0.53; In 1.58 -0.44 -1.20; Ga -0.09 2.07 1.00; Ga -1.57 1.04 -1.40; Ga 0.71 -0.51 2.26; O -1.78 1.94 0.22; O -1.41 -2.60 1.18; O 2.45 1.39 -1.63; O -0.98 -0.42 3.08; Ga -2.32 -1.13 2.01; O -0.54 2.01 -2.57; O 2.91 -1.57 -0.13; O 1.31 -2.23 2.30; O 0.99 3.31 0.28", "its_own_atoms'_wavenumbers_cm⁻¹": [781, 662, 519, 470, 344, 290], "formation_energy_eV": {"r²SCAN": 6.11, "HSE06": 6.24, "DD-PBE0": 6.68, "HISS": 6.93, "HSE06, relaxed": 6.27}, "of_which_the_images'_correction_in_r²SCAN_eV": 0.09, "to_add_for_a_free_energy_eV": {"against": "1 bar of N₂ and 0.2 bar of O₂"}}, {"charge": "0", "starting_structures": "7, of which 1 shared their charge with a band, or had no bond to hold it", "its_anions": [{"atom": "N", "its_metals_(and_how_many_O_each_has)": "Ga at 1.90 Å (3 O), Ga at 1.91 Å (3 O), In at 2.19 Å (4 O)", "Bader_charge_e": -1.16, "spin": 0.8}], "atoms_with_at_least_0.1_of_the_hole's_spin": [{"atom": "N", "its_metals_(and_how_many_O_each_has)": "Ga at 1.90 Å (3 O), Ga at 1.91 Å (3 O), In at 2.19 Å (4 O)", "Bader_charge_e": -1.16, "spin": 0.8, "is_the_defect's_own_atom": true}], "from_the_chosen_site_Å": 0.07, "film's_change": {"furthest_move": "O by 0.14 Å"}, "atoms_within_3.5_Å_xyz": "N 0.00 0.00 0.00; Ga 0.06 -0.73 1.75; Ga -0.70 1.75 0.27; In 0.64 -0.72 -1.97; O -2.37 1.38 -0.56; O 2.13 -1.81 -0.95; O -0.67 1.94 2.11; O -1.68 -0.58 2.40; O 1.46 1.15 -2.42; O 0.57 -2.50 1.81; O 1.43 -0.12 2.79; O 0.18 3.10 -0.52; O -1.21 -0.46 -2.91; O -2.08 -2.60 0.40; Ga -2.28 0.95 -2.43; O 3.22 1.32 0.29; In 2.18 2.53 -1.04", "formation_energy_eV": {"r²SCAN": 4.61, "HSE06": 4.69, "DD-PBE0": 4.7, "HISS": 4.79, "HSE06, relaxed": 4.69}}, {"charge": "−1", "starting_structures": "25", "it_is": "a nitride ion", "its_anions": [{"atom": "N", "its_metals_(and_how_many_O_each_has)": "Ga at 1.87 Å (3 O), Ga at 1.88 Å (3 O), In at 2.15 Å (4 O), In at 2.36 Å (4 O)", "Bader_charge_e": -1.62}], "from_the_chosen_site_Å": 0.49, "film's_change": {"furthest_move": "In by 0.72 Å", "move_over_0.5_Å": "2 In and 2 O", "bonds_broken": "2 In–O", "bonds_made": "1 In–O and 2 Ga–O"}, "atoms_within_3.5_Å_xyz": "N 0.00 0.00 0.00; Ga -0.19 -0.99 1.57; Ga -1.28 1.34 0.30; In 0.36 -0.92 -1.91; In 1.42 1.83 -0.46; O -1.07 1.59 2.14; O -0.48 2.80 -0.43; O 1.36 0.90 -2.38; O 1.84 -2.16 -1.06; O -2.88 0.88 -0.58; O 1.06 -0.57 2.89; O -1.95 -0.97 2.27; O 0.28 -2.79 1.62; O 3.10 0.91 0.30; O -1.50 -0.87 -2.88", "its_own_atoms'_wavenumbers_cm⁻¹": [701, 677, 362], "highest_filled_Kohn–Sham_level,_where_it's_over_the_valence_edge_and_lies_at_the_defect,_from_the_conduction_edge_eV": {"HSE06": -2.25, "DD-PBE0": -3.16, "HISS": -3.08, "HSE06, relaxed": -2.32}, "formation_energy_eV": {"r²SCAN": 3.86, "HSE06": 3.63, "DD-PBE0": 3.26, "HISS": 3.47, "HSE06, relaxed": 3.58}, "of_which_the_images'_correction_in_r²SCAN_eV": 0.07, "to_add_for_a_free_energy_eV": {"against": "1 bar of N₂ and 0.2 bar of O₂", "100 °C": -0.05}}], "between_the_charges'_forms_in_r²SCAN_Å": {"+1 and 0": 1.1, "+1 and −1": 1.5, "0 and −1": 0.6}, "levels_from_the_conduction_edge_eV": {"(+1/−1)": {"r²SCAN": -1.12, "HSE06": -1.3, "DD-PBE0": -1.71, "HISS": -1.73, "HSE06, relaxed": -1.34}, "(+1/0)": {"r²SCAN": -1.5, "HSE06": -1.55, "DD-PBE0": -1.98, "HISS": -2.14, "HSE06, relaxed": -1.58}, "(0/−1)": {"r²SCAN": -0.75, "HSE06": -1.06, "DD-PBE0": -1.43, "HISS": -1.32, "HSE06, relaxed": -1.11}}, "those_levels_over_the_valence_edge_eV": {"(+1/−1)": {"r²SCAN": 0.41, "HSE06": 1.25, "DD-PBE0": 1.78, "HISS": 1.78, "HSE06, relaxed": 1.3}, "(+1/0)": {"r²SCAN": 0.03, "HSE06": 1.0, "DD-PBE0": 1.5, "HISS": 1.37, "HSE06, relaxed": 1.06}, "(0/−1)": {"r²SCAN": 0.79, "HSE06": 1.5, "DD-PBE0": 2.05, "HISS": 2.19, "HSE06, relaxed": 1.54}}, "correlation_energy_U,_the_second_electron's_level_less_the_first's_eV": {"r²SCAN": 0.76, "HSE06": 0.49, "DD-PBE0": 0.55, "HISS": 0.82, "HSE06, relaxed": 0.48}, "stablest_of_these_charges_at_the_conduction_edge,_before_any_hop": {"r²SCAN": "−1", "HSE06": "−1", "DD-PBE0": "−1", "HISS": "−1", "HSE06, relaxed": "−1"}, "those_methods_agree_on_it": true, "formation_energy_of_this_site's_bare_vacancy,_before_any_settling_elsewhere,_by_charge_eV": {"+2": {"r²SCAN": 4.1, "HSE06": 4.47, "DD-PBE0": 5.36, "HISS": 5.92, "HSE06, relaxed": 4.55}, "0": {"r²SCAN": 3.8, "HSE06": 3.75, "DD-PBE0": 3.85, "HISS": 4.45, "HSE06, relaxed": 3.75}}, "energy_of_filling_it_from_½N₂,_with_electrons_at_the_conduction_edge_eV": {"from charge 0 to −1": {"r²SCAN": 0.07, "HSE06": -0.12, "DD-PBE0": -0.58, "HISS": -0.98, "HSE06, relaxed": -0.17}, "from charge +2 to −1": {"r²SCAN": -0.24, "HSE06": -0.84, "DD-PBE0": -2.09, "HISS": -2.45, "HSE06, relaxed": -0.97}}, "note_on_the_runs": "A run of rough relaxations has up to four, with the time of all and the steps of the longest.", "run_times": ["rough r²SCAN relaxations of a search, in our DFT code, 32 runs (180 atoms): 70 to 2,187 s each on 4 vCPUs (AMD EPYC, Intel Xeon).", "relaxations with a learned potential, and not DFT, 2 runs (180 atoms): 7 s each on one shared H100.", "r²SCAN relaxation and single point, in our DFT code, 4 runs (180 atoms): 230 to 906 s each on 8 vCPUs (AMD EPYC, Intel Xeon).", "single points in HSE06, DD-PBE0, HISS, with the search for lower states, in our DFT code, 3 runs (180 atoms): 42 to 99 s each on one H100.", "HSE06 relaxation and single point, in our DFT code, 3 runs (180 atoms): 24 to 57 s each on one H100.", "r²SCAN force constants by finite differences, in our DFT code, 3 runs (180 atoms): 249 to 505 s each on 8 vCPUs (AMD EPYC).", "the molecule N₂ in each method, with its modes, in our DFT code (2 atoms): 189 s on 8 vCPUs (AMD EPYC).", "the molecule O₂ in each method, in our DFT code (2 atoms): 256 s on 8 vCPUs (AMD EPYC).", "rough r²SCAN relaxations of a search, in our DFT code (180 atoms): 52 s on 8 vCPUs (AMD EPYC).", "single points in HSE06, DD-PBE0, HISS, with the search for lower states, in our DFT code (180 atoms): 41 s on one H200.", "HSE06 relaxation and single point, in our DFT code (180 atoms): 33 s on one H200.", "single points in r²SCAN, HSE06, DD-PBE0, HISS, with the search for lower states, in our DFT code (180 atoms): 144 s on one H200.", "single points in HSE06, with the search for lower states, in our DFT code (180 atoms): 40 s on one H200."]}